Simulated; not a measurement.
{"formula": "BaO2", "space_group": "Cmce", "property": "effective masses", "method": {"name": "r²SCAN without spin–orbit coupling or phonons, as the bare bands' conductivity masses, averaged over each edge's carriers at 300 K", "program": "The DFT code and BoltzTraP2 26.3.1"}, "notes": ["A carrier's mass is the harmonic mean over directions.", "The distance to the next band is the least at one k-point, among the states within 0.1 eV of the edge.", "Coordinates of k are in the reciprocal axes of the conventional cell.", "The remaining notes are on the crystal's structure and ground state.", "The gap in r²SCAN is typically 20 to 30% too narrow, by our tests."], "caution": "Some of these results are doubtful; see the notes after them.", "values": {"electron_mass_mₑ": 4.2, "electron_masses_by_direction_mₑ": {"along b": 2.8, "along c": 3.5, "along a": 17}, "electron_density_of_states_mass_mₑ": 4.5, "effective_density_of_conduction_states_at_300_K_per_cm3": 2.4e+20, "conduction_bottom_at": "zone-boundary point k = (1, 0, 0)", "distance_to_the_next_conduction_band_eV": 0.02, "hole_mass_mₑ": 6.6, "hole_masses_by_direction_mₑ": {"along c": 5.0, "along a": 7.8, "along b": 8.1}, "hole_density_of_states_mass_mₑ": 6.6, "effective_density_of_valence_states_at_300_K_per_cm3": 4.2e+20, "valence_top_at": "Γ", "distance_to_the_next_valence_band_eV": 0.0}, "structure": {"cell": {"a": 13.581, "b": 8.14, "c": 7.658}, "sites": [["Ba", "8d", 0.2299, 0, 0], ["Ba", "8f", 0, 0.1848, 0.3581], ["O", "16g", 0.1157, 0.0821, 0.7002], ["O", "16g", 0.1392, 0.239, 0.6113]], "relaxed_in": "r²SCAN", "starting_structure": "a calculated one from the Alexandria database"}, "ground_state": {"method": "r²SCAN", "program": "dft", "energy_above_hull_meV_per_atom": 73, "magnetic_order": "none"}, "notes_on_the_results": {"notes": ["The remaining notes are on the crystal's structure and ground state.", "The crystal lies 73 meV per atom above another structure of this formula, a measured one (COD 9013413) in space group I4/mmm."], "on_the_method": {"known_error": "We have no test on bands as narrow as its electrons' and holes', whose masses depend strongly on the functional, and whose real carriers often hop as small polarons."}}, "run_times": {"this_property": ["r²SCAN single point with band energies, 6 runs (24 atoms, 3×3×3 k-mesh): from 8 s (bands at 30 k-points) to 37 s (bands at 320 k-points) on 16 vCPUs (AMD EPYC), summing to 2.3 min.", "BoltzTraP2, band interpolation and Boltzmann transport (24 atoms, 10 bands, 446 irreducible k-points): 12 s on 4 vCPUs (AMD EPYC).", "Together these used 37 vCPU-minutes."]}}